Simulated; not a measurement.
{"formula": "BiNi2O4", "space_group": "Fd-3m", "property": "magnetic ground state among collinear orders", "method": {"name": "r²SCAN", "program": "dft", "known_error": "On oxides and halides that come out as metals without a U in our tests, it told rightly whether a magnet has a net moment or is an antiferromagnet in 25 of 44, and gave moments to 32 of 38 that have no magnetic order. Its competing phases and elements may have used any of our builds. Put on one zero, their energies agreed within 0.13 meV per atom in nine of ten, but about one magnetic run in fifty ended in another state."}, "notes": ["The moments are spins alone, and a site's is that within a sphere whose radius is about 0.4 of its atom's shortest bond.", "The values with spin–orbit coupling rest on a further run, with no atom moved and the spins started along c. All the others leave it out.", "The polarisation is averaged over about 0.1 eV.", "Moments that are too large can reverse the polarisation's sign, as they do in iron.", "In our tests r²SCAN made most magnetic metals' net moments too large, a few by over half. A weak moment can be several times too large, and even a large one may not be real.", "Without a U, r²SCAN can turn an insulating oxide or halide with moments into a metal."], "caution": "Some of these results are doubtful; see the notes after them.", "structure": {"origin_choice": 2, "cell": {"a": 8.743}, "sites": [["Bi", "8a", 0.125, 0.125, 0.125], ["Ni", "16d", 0.5, 0.5, 0.5], ["O", "32e", 0.2666, 0.2666, 0.2666]], "relaxed_in": "r²SCAN", "starting_structure": "a calculated one from the Open Quantum Materials Database"}, "values": {"magnetic_order": "ferromagnetic", "kind_of_order_is_decided_in_this_method": false, "net_moment_μB_per_formula_unit": 3.08, "magnetisation_T": 0.43, "site_moments_μB": {"Bi": -0.03, "Ni": 1.5}, "spin_polarisation_at_fermi_level_percent": 21, "with_spin_orbit": {"sizes_of_spin_moments_μB": {"Ni": 1.51}, "net_spin_moment_μB_per_formula_unit": 3.11}, "without_it_on_the_same_k_points": {"sizes_of_spin_moments_μB": {"Ni": 1.5}, "net_spin_moment_μB_per_formula_unit": 3.09}, "list_of_orders": [{"order": "parallel spins", "energy_meV_per_magnetic_atom": 0}, {"order": "spins opposed in 2/3 of the Ni–Ni pairs at 3.09 Å and 1/3 at 5.35 Å", "energy_meV_per_magnetic_atom": 2.1}, {"order": "spins opposed in 1/4 of the Ni–Ni pairs at 3.09 Å and half at 5.35 Å", "energy_meV_per_magnetic_atom": 3.6}, {"order": "spins opposed in 1/3 of the Ni–Ni pairs at 3.09 Å and 2/3 at 5.35 Å", "energy_meV_per_magnetic_atom": 14.9}]}, "ground_state": {"method": "r²SCAN", "program": "dft", "energy_above_hull_meV_per_atom": 87}, "notes_on_the_results": {"notes": ["By their coarse meshes of k-points, the list's energies can be several meV off.", "Another structure of this formula, one built by analogy with a form of BiPd₂O₄, in space group P-1, lies 66 meV per atom below the crystal.", "The magnetic order is undecided, since the lowest states are too close to rank with confidence. One of them has opposed spins and no net moment, and the values are for another.", "This is the lowest state found from seven collinear starts. The list's distances and energies, per Ni, are from rougher runs with fewer k-points, on the structure relaxed from parallel spins. With the two compared states relaxed and with the full k-points, the best other state lies 0.8 meV per Ni higher. The list leaves out further states, from +21 up.", "The minority spin has a gap of 1.78 eV, with the Fermi level within 0.05 eV of its lower edge."]}}